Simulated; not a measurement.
{"property": "adsorption energy", "adsorbate": "HfCp2Cl2", "adsorbate_name": "dichlorobis(cyclopentadienyl)hafnium", "adsorbate_formula": "C10H10Cl2Hf", "surface": "Ru(0001), with a full layer of H in fcc hollows", "series": ["Adsorption of compounds of Hf on Ru(0001), with a full layer of H in fcc hollows, changing the ligands", "Adsorption of HfCp2Cl2 on Ru(0001), changing how the surface is ended"], "definition": "The energy of the slab with one adsorbate, less those of the relaxed clean slab and the free adsorbate, so that a negative one means binding. It has no zero-point, thermal or spin–orbit term.", "method": "Plane-wave PAW DFT, with a dipole correction and Gaussian smearing of 0.2 eV, extrapolated to none. r²SCAN+rVV10 relaxed the slabs at a cutoff of 570 eV with a shifted 2×2 mesh, and their energies are single points with a shifted 3×3 mesh. rev-vdW-DF2 and vdW-DF2 each relaxed the lowest structure and its references again, with no search of its own (so a looser form may be lower in it) and with the slab scaled to its own lattice, at 510 eV (570 for vdW-DF2). The free adsorbate is in a box, at Γ with 0.01 eV of smearing, relaxed from a conformer that the learned potential OrbMol chose. The DFT code's cutoffs are the middle of a smooth edge, and its single points have its search for lower electronic states. The slab's runs have no spin.", "slab": "The slab was cut from the bulk crystal, with 4 atomic layers. The lowest 2 are held at the bulk's places. Its cell has 64 Ru and 16 H, and one adsorbate on one side, which is 0.99 per nm².", "search": "The learned potential PET-MAD with D3 and another learned potential proposed poses from 240 starts and 48 further moves. DFT took a few steps in 14 trials, and went on to relax 4. The search was for the whole molecule, and didn't look for its reactions, whose products may lie much lower. A further search with PET-MAD, from 80 more starts, let the molecule's ligands slip on its metal, and DFT's trials include its best whole poses. Starts were put in contact, so a barrier may lie between the gas and a structure here.", "known_errors": "This sort of face wasn't checked against measurements. On others r²SCAN+rVV10 mostly bound small adsorbates too strongly, with mean errors of 23% for atoms, radicals and CO on bare metals, 31% for other molecules there and 41% on bare conducting compounds. Against the RPA on its own structures, on Cu, Ru, Mo and TiN, r²SCAN+rVV10 bound molecules more strongly by 0.42 eV on average (44%, in 38 cases), and atoms and radicals by 0.45 eV (12%, in 17). rev-vdW-DF2 did so by 21% and 13%. In 70 random cases, two searches that were at least as thorough as this one differed by over 0.05 eV in five (by up to 1.2 eV, or about 50%), and in a sixth only one of them found a minimum with the molecule whole. So a lower structure is missed in a few per cent or more. In 25 cases, 1.3 to 2 times the area moved the energy by 0.02 eV on average (1%), and 0.19 at most. On ten metallic faces two more held layers moved CO's and O's energies by 0.06 eV on average (2%), and by 0.13 at most.", "adsorption_energy_eV": {"r²SCAN+rVV10": -0.77, "rev-vdW-DF2": -0.63, "vdW-DF2": -0.61}, "agreement": "The 3 functionals agree on the sign. They span 0.16 eV, or 21% of r²SCAN+rVV10's value.", "log10_of_the_desorption_rate_per_s": {"about": "Only an estimate, which takes the binding energy for the barrier. Its prefactor of 1e16 per second is assumed, and could be off by two or three powers of ten. Each 0.1 eV of error in the energy is about another, and r²SCAN+rVV10 mostly binds too strongly, so the true rate is probably higher, and may lie outside the range. A reaction may come first.", "150 °C": {"r²SCAN+rVV10": 7, "range_over_the_functionals": [7, 9]}, "300 °C": {"r²SCAN+rVV10": 9, "range_over_the_functionals": [9, 11]}}, "in_r²SCAN+rVV10": {"geometry": {"about": "A bond here is a distance within 0.4 Å of the sum of two covalent radii, or 0.3 Å with H.", "binding": "No atom of it is within bonding distance of the surface, and it has no ordinary hydrogen bond.", "pair_that_comes_nearest_to_a_bond_ang": {"adsorbate Cl to surface Ru": 3.66}, "height_of_its_lowest_Cl_over_the_outermost_Ru_ang": 3.65, "its_most_changed_bonds_free_and_adsorbed_ang": {"Hf–C": [[2.485, 2.509], [2.526, 2.51], [2.506, 2.492], [2.525, 2.513]], "Hf–Cl": [[2.395, 2.416], [2.396, 2.396]], "C–C": [[1.408, 1.421], [1.42, 1.409], [1.408, 1.413], [1.418, 1.413]]}, "largest_move_in_the_slab_but_for_H_ang": {"Ru": 0.0}, "shortest_distance_to_its_periodic_images_ang": 5.22}, "parts_of_the_energy_eV": {"straining_the_slab": 0.0, "straining_the_adsorbate": 0.02, "between_its_periodic_images_without_the_slab": -0.05, "joining_the_two_in_those_shapes": -0.74}, "rVV10's_term_within_the_whole_eV": -0.62, "bader_charges_e": {"net_on_the_adsorbate's_atoms": -0.02}, "dipole_of_the_free_adsorbate_debye": 4.33, "work_function_clean_and_covered_eV": [5.08, 5.14], "d_band_centre_of_the_clean_site_from_the_fermi_level_eV": {"Ru": -1.82}, "structure": {"about": "In Å, from the slab's nearest atom, with z along the outward normal.", "cell_ang": [[10.788, 0.0, 0.0], [-5.394, 9.343, 0.0], [0.0, 0.0, 28.0]], "adsorbate": ["Hf -1.74 -2.89 4.09", "C 0.50 -3.24 3.06", "C 0.22 -1.86 2.91", "C 0.18 -1.27 4.19", "C 0.46 -2.27 5.14", "C 0.65 -3.49 4.46", "H 0.61 -3.96 2.27", "H 0.03 -1.36 1.97", "H -0.07 -0.24 4.40", "H 0.48 -2.14 6.21", "H 0.90 -4.44 4.91", "C -2.12 -5.06 2.94", "C -1.82 -5.38 4.29", "C -2.86 -4.89 5.10", "C -3.82 -4.28 4.26", "C -3.37 -4.41 2.92", "H -1.53 -5.31 2.07", "H -0.94 -5.91 4.63", "H -2.91 -4.94 6.17", "H -4.72 -3.77 4.58", "H -3.87 -4.02 2.05", "Cl -2.49 -1.93 6.15", "Cl -2.86 -1.33 2.62"], "nearest_atoms_of_the_slab": ["H 0.00 0.00 0.00", "H 0.00 -4.68 0.00", "H -2.69 -4.66 -0.01", "H 1.36 -2.34 0.00", "H -1.32 -2.35 0.00", "H -5.39 -4.67 0.00", "H -4.06 -2.35 0.00", "H -1.34 -7.01 0.00", "H -2.69 0.03 0.00", "Ru 0.00 -1.56 -1.03", "Ru -4.05 -3.89 -1.03", "H 2.70 -4.67 0.01", "Ru 1.35 -3.89 -1.03", "Ru -1.35 -3.89 -1.03", "Ru -2.70 -6.23 -1.03", "Ru 0.00 -6.23 -1.03", "H 2.70 0.00 0.01", "H -4.04 -7.01 0.01", "Ru -2.69 -1.56 -1.03", "H 1.35 -7.01 0.01", "H -5.38 -0.01 0.01", "H -6.74 -2.34 0.01"]}}, "as_the_other_functionals_relaxed_it": {"rev-vdW-DF2": {"lattice_longer_by_percent": 0.5, "distance_from_its_Cl_to_Ru_ang": 3.74}, "vdW-DF2": {"lattice_longer_by_percent": 3.6, "distance_from_its_H_to_Ru_ang": 3.17}}, "orbital_levels_from_the_vacuum_eV": {"about": "An empty level within 1.2 eV of the vacuum is left out.", "r²SCAN+rVV10": {"free_adsorbate": {"highest_filled": -6.08, "lowest_empty": -2.2}}}, "runs_below": "They are those on the slab with its adsorbate, and any that ran out of memory. The references' had like inputs, and are left out with their warnings. The first steps were stopped after six on purpose, which the DFT code can call a failure.", "run_times": ["relaxations with a learned potential, and not DFT (103 atoms): 24 s on one shared H100.", "search for poses with the learned potential PET-MAD-S 1.6.0 and D3, 2 runs (103 atoms): 979 to 1,465 s each on 16 vCPUs (AMD EPYC).", "r²SCAN+rVV10 first steps from several poses in the DFT code, 4 runs (103 atoms): 845 to 1,560 s each on 8 vCPUs (AMD EPYC, Intel Xeon).", "r²SCAN+rVV10 relaxation, 5 runs (103 atoms): 127 to 1,914 s each on 8 vCPUs (Intel Xeon).", "run in the DFT code that needed more memory: 535 s on 8 vCPUs (AMD EPYC).", "r²SCAN+rVV10 single point (103 atoms): 303 s on 16 vCPUs (AMD EPYC).", "r²SCAN+rVV10 single point, 3 runs (103 atoms): 411 to 610 s each on 8 vCPUs (AMD EPYC, Intel Xeon).", "rev-vdW-DF2 relaxation (103 atoms): 317 s on 8 vCPUs (Intel Xeon).", "rev-vdW-DF2 single point (103 atoms): 135 s on 8 vCPUs (AMD EPYC).", "vdW-DF2 relaxation (103 atoms): 1,373 s on 8 vCPUs (Intel Xeon).", "vdW-DF2 single point (103 atoms): 151 s on 8 vCPUs (AMD EPYC)."]}